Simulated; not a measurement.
{"formula": "FeSnF6·6H2O", "space_group": "R-3", "property": "Bader charges", "method": {"name": "r²SCAN+U+rVV10 (U = 2.5 eV on Fe), with Bader's analysis of the density", "program": "our DFT code", "known_error": "In our tests on over 100 crystals, our DFT code's and VASP's mean charges of an element differed by 0.01 e in the median, and by about 0.3 e at most, in perchlorates, where our DFT code's match a calculation with all the electrons."}, "notes": ["A Bader charge is not an oxidation state: in a salt it's usually smaller, and in an alloy it also counts how the atoms share the space.", "Our own script averages the atoms' charges, and gives any maximum of the density on a bond between two like atoms of a non-metal or metalloid to those atoms.", "The values leave out spin–orbit coupling.", "The remaining notes are on the crystal's structure and ground state.", "In our tests on oxides, the gap in r²SCAN with a U missed measured ones by 0.5 eV on average, and was about as often too wide as too narrow.", "r²SCAN+U+rVV10 can choose the wrong magnetic order, or give one to a crystal that really has none."], "caution": "The crystal's structure or ground state is in some doubt; see the notes after the results.", "values": {"mean_charges_e": {"Fe": 1.58, "Sn": 2.84, "O": -1.26, "H": 0.64, "F": -0.76}, "mean_basin_volumes_Å3": {"Fe": 9.6, "Sn": 9.3, "O": 19.2, "H": 1.8, "F": 16.9}}, "structure": {"cell": {"a": 9.559, "c": 10.088}, "sites": [["Fe", "3a", 0, 0, 0], ["Sn", "3b", 0, 0, 0.5], ["O", "18f", -0.0015, 0.1832, 0.1161], ["H", "18f", -0.004, 0.1792, 0.2124], ["H", "18f", 0.0368, 0.4306, 0.758], ["F", "18f", -0.0046, 0.8297, 0.6136]], "relaxed_in": "r²SCAN+U+rVV10 (U = 2.5 eV on Fe)", "starting_structure": "a measured one from the Crystallography Open Database"}, "ground_state": {"method": "r²SCAN+U+rVV10", "program": "our DFT code", "energy_above_hull_meV_per_atom": 1, "magnetic_order": "ferromagnetic", "kind_of_order_is_decided_in_this_method": false}, "notes_on_the_results": {"notes": ["The basins leave out 3% of the cell, where the density is under 0.001 electrons per bohr³.", "The remaining notes are on the crystal's structure and ground state.", "Its volume ends 6% smaller than in the measured structure from which it began. The calculation leaves out thermal and zero-point expansion.", "The magnetic order is undecided, since the lowest states are too close to rank with confidence."]}, "run_times": {"this_property": ["Our DFT code, r²SCAN+U+rVV10 single point with Bader charges (26 atoms, 160 k-points, spin-polarised): 28 s on 16 vCPUs (Intel Xeon)."]}}